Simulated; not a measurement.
{"formula": "Pt2Sn3", "space_group": "P6_3/mmc", "property": "dilute substitutional solute", "of": {"solute": "Cr"}, "method": {"name": "r²SCAN supercell, relaxed in a fixed cell and corrected for its strain", "program": "dft", "known_error": "In pure non-magnetic metals, plain r²SCAN missed 22 measured heats of solution by 0.13 eV on average and up to 0.5, 32 changes of volume by 0.6 Å³ and up to 3.8, with transition metals' the worst, and 18 bindings with a vacancy by 0.07 eV and up to 0.2, and all three heats at saturation were 0.3 to 0.7 eV too high; no compound was checked."}, "notes": ["One atom of Cr took the place of one of Sn or Pt in a supercell of 70 atoms that repeats every 11.6 Å, and the atoms were relaxed in the fixed cell. Each of three unlike sites was calculated.", "An element's sites are numbered in the order in which the structure lists them.", "The values leave out spin–orbit coupling."], "values": {"replaces": "Sn", "site": ["Sn", "4f", "1/3", "2/3", 0.5711], "heat_of_solution_from_its_element_eV": 0.57, "chemical_potential_of_the_replaced_atom_for_that_heat_from_its_element_eV": -0.13, "heat_of_solution_at_saturation_eV": 0.57, "change_of_volume_Å3_per_solute_atom": -6.3, "solute_moment_μB": 3.7}, "structure": {"cell": {"a": 4.37, "c": 13.058}, "sites": [["Pt", "4f", "1/3", "2/3", 0.1429], ["Sn", "2b", 0, 0, 0.25], ["Sn", "4f", "1/3", "2/3", 0.5711]], "relaxed_in": "r²SCAN", "starting_structure": "a measured one from the Crystallography Open Database"}, "ground_state": {"method": "r²SCAN", "program": "dft", "energy_above_hull_meV_per_atom": 0, "magnetic_order": "none"}, "notes_on_the_results": {"notes": ["Its heat of solution on Sn2 is 0.57 eV, counted from antiferromagnetic bcc Cr (space group Im-3m). That is for the growth of the host that favours the solute most, with a chemical potential, counted from the element at 0 K, of −0.13 eV for Sn, in equilibrium with solid PtSn from the Materials Project. The heat would be 0.62 eV on Sn1 and 0.64 eV on Pt, in the growth that favours each. So those differences needn't be site preferences. The Cr prefers the site of Sn2 to that of Pt by 0.16 eV where the host is grown poorest in Sn, and the site of Sn2 to that of Pt by 0.01 eV where it is poorest in Pt. None of the compounds of Cr that were calculated would form first in that growth, so the heat at saturation is the same. The higher the heat at saturation, the less dissolves. r²SCAN puts the magnetic metal Cr too low in energy beside many of its compounds, so a heat that is counted from it may be some tenths of an eV too high, above all where the solute loses its moment.", "With the Cr on Sn2, relaxing moves the nearest atoms: 4 Pt by 0.03 Å outwards on average; 3 Sn by 0.13 Å inwards. The Cr ends 0.03 Å off the site, and as nearest neighbours has 4 Pt at 2.72 to 2.85 Å and 3 Sn at 2.98 Å. By the cell's stress and the host's bulk modulus, each atom of Cr would shrink the crystal by 6.3 Å³, or 29% of a mean atom's volume. The Cr has a moment of 3.69 μB. A real solute's may fluctuate or be screened, which this calculation can't show, and its size and heat depend on it. The cell has a net moment of 4.13 μB, along the solute's.", "On Sn1 the Cr would change the volume by −5.2 Å³, has a moment of 3.87 μB, and has 6 Pt at 2.93 Å and 6 Sn at 3.34 Å. On Pt it would change the volume by +2.5 Å³, has a moment of 3.30 μB, and has 1 Pt at 2.63 Å and 7 Sn at 2.73 to 2.91 Å.", "No site between the atoms was calculated. Each cell was relaxed again after the Cr had been pushed 0.3 Å off its place, so that no symmetry could hold it. That gained no more than 0.02 eV. A lower form may still have been missed. Zero-point motion and the entropy of vibrations are left out."]}, "run_times": {"this_property": ["Choice of a supercell: 2 s on 16 vCPUs (AMD EPYC).", "r²SCAN single point, 3 runs (10 atoms, 875 k-points): 24 to 25 s each on 4 vCPUs (AMD EPYC), summing to 74 s.", "r²SCAN single point, 6 runs (70 atoms, spin-polarised): from 87 s (18 k-points) to 8.4 min (5×5×5 k-mesh) on 16 vCPUs (AMD EPYC), summing to 24 min.", "r²SCAN relaxation in a fixed cell, 12 runs (70 atoms, 18 k-points): from 66 s (5 steps) to 5.9 min (spin-polarised, 5 steps) on 16 vCPUs, summing to 33 min.", "Together these used 15 vCPU-hours.", "Its runs, timed or not, include those on the perfect crystal, but not any shared ones behind its elements' energies and its competing phases."]}}